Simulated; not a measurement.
{"formula": "C14H18Cu2N2O14", "space_group": "P-1", "property": "magnetic ordering temperature, exchange couplings and magnons", "method": {"name": "r²SCAN+rVV10 fit to collinear orders' energies, with a classical Monte Carlo", "program": "The DFT code and UppASD 6.0.2", "known_error": "Our tests had too few crystals with such spins to give its error."}, "notes": ["These values belong to the calculated collinear order, which may well not be the real one, and another order would have others.", "The couplings are from the energies of collinear orders, with the relaxed crystal held. 22 runs were made, in cells of up to 100 atoms. The k-meshes have 12 to 24 points.", "This fit gave KCuF₃ five times its measured temperature, so with spins on Cu its temperatures may be far too high.", "The model leaves out anisotropy, which can hold a collinear order against a small gain.", "The Curie–Weiss temperature is much rougher than an ordering temperature, and can have the wrong sign where couplings compete.", "A coupling's neighbours are the number of such pairs that an atom of its first site has, on average.", "With the same couplings, quantum spins S would have mean-field and Curie–Weiss temperatures (S + 1)/S times as large as these classical ones.", "The remaining notes are on the crystal's structure and ground state.", "r²SCAN binds monovalent Cu in oxides too weakly against divalent Cu and the metal, by about 0.1 eV for each Cu atom in our test against measurement. So it makes Cu₂O unstable against CuO and Cu, though the real one is stable.", "Without a U, the gap in r²SCAN+rVV10 of a compound with moments on an open d shell can be several times too narrow.", "r²SCAN+rVV10 can choose the wrong magnetic order, or give one to a crystal that really has none."], "caution": "Some of these results are doubtful; see the notes after them.", "values": {"neel_temperature_K": null, "mean_field_temperature_K": null, "curie_weiss_temperature_K": -5.5, "model_keeps_the_order": false, "magnon_bandwidth_meV": null, "mean_spins_with_what_they_induce_μB": {"Cu": 1.0}, "chief_couplings": [{"pair": "Cu–Cu", "distance_Å": 5.09, "neighbours": 1, "spins": "opposed", "J_meV": 0.05}, {"pair": "Cu–Cu", "distance_Å": 5.34, "neighbours": 1, "spins": "opposed", "J_meV": -0.09}, {"pair": "Cu–Cu", "distance_Å": 6.66, "neighbours": 1, "spins": "opposed", "J_meV": -1.35}, {"pair": "Cu–Cu", "distance_Å": 8.34, "neighbours": 1, "spins": "opposed", "J_meV": -0.04}]}, "structure": {"cell": {"a": 7.175, "b": 8.08, "c": 9.041, "alpha": 72.38, "beta": 78.34, "gamma": 66.54}, "sites": [["N", "2i", 0.0986, 0.0697, 0.0668], ["H", "2i", -0.005, 0.3162, 0.8967], ["H", "2i", 0.1833, 0.8143, 0.2277], ["H", "2i", 0.164, 0.4936, 0.4839], ["H", "2i", 0.173, -0.0031, 0.6091], ["H", "2i", 0.2398, 0.156, 0.4986], ["H", "2i", 0.2846, 0.3826, 0.9181], ["H", "2i", 0.4729, 0.2929, 0.0271], ["H", "2i", 0.4353, 0.0739, 0.6952], ["H", "2i", 0.4765, 0.146, 0.8247], ["Cu", "2i", 0.2159, 0.1738, 0.1781], ["C", "2i", 0.0032, 0.8248, 0.0577], ["C", "2i", 0.1021, 0.8958, 0.1253], ["C", "2i", 0.1468, 0.6521, 0.7054], ["C", "2i", 0.3113, 0.4967, 0.4916], ["C", "2i", 0.3329, 0.5757, 0.6008], ["C", "2i", 0.4497, 0.3382, 0.2726], ["C", "2i", 0.4766, 0.4206, 0.3906], ["O", "2i", 0.0311, 0.8202, 0.6582], ["O", "2i", 0.1024, 0.5458, 0.828], ["O", "2i", 0.2363, 0.0842, 0.6064], ["O", "2i", 0.2905, 0.2945, 0.3001], ["O", "2i", 0.381, 0.2631, 0.9779], ["O", "2i", 0.4227, 0.6798, 0.843], ["O", "2i", 0.4568, 0.9164, 0.2595]], "relaxed_in": "r²SCAN+rVV10", "starting_structure": "a measured one from the Crystallography Open Database"}, "ground_state": {"method": "r²SCAN+rVV10", "program": "dft", "energy_above_hull_meV_per_atom": 152, "magnetic_order": "antiferromagnetic"}, "notes_on_the_results": {"notes": ["They are fitted to E = −Σ J e·e over pairs of unit vectors, so a positive J favours parallel spins. There are 11 couplings, out to 9.0 Å, which take in those of longer bonds. Of the couplings, 7 are too small to tell from none, and taken as none. The fit misses the energies by 0.02 meV per spin, where those energies span 1.5 meV per spin. With only 7 of the couplings it misses by 0.03, so the others may be standing in for something else, and the results are rough.", "All of one atom's couplings add up to: Cu +1.43 meV. In such a sum each counts as positive where it favours this order. In the model, parallel spins lie 1.4 meV per spin above this order, with the structure held.", "Cooled in UppASD, the model ends in another collinear order, 0.06 meV per spin below this order. That gain is 7.1% of the cooled state's energy. In that state the Cu–Cu pairs at 5.09 Å that are opposed in this order have a mean cosine of +1.00.", "In a classical Monte Carlo (UppASD) the cooled state orders at 0.94 K, against 6.0 K in mean field. Since that state isn't the collinear order that was calculated, neither of its temperatures is given as a value."]}, "run_times": {"this_property": ["r²SCAN+rVV10 single point, 22 runs (spin-polarised): from 18 s to 55 s (both of those: 100 atoms, 12 k-points) on 16 vCPUs, summing to 10 min.", "UppASD, classical Heisenberg Monte Carlo temperature scan with the model's ground state (2 spins and 4 couplings per cell, supercells of some thousands of spins): 26 s on 16 vCPUs (AMD EPYC).", "Together these used 2.9 vCPU-hours."]}}